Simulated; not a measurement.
{"formula": "CaAu2Ge", "space_group": "Cmcm", "property": "optical response and colour of a metal", "method": {"name": "r²SCAN", "program": "dft", "known_error": "In our tests on 21 metals, its reflectance near 633 nm missed the measured one by 4 percentage points in the median, but by 19 to 28 in copper, TiN and AuAl₂, and in an earlier test by 38 in VN."}, "notes": ["The spectrum is that of independent particles, without local fields or spin–orbit coupling. The free electrons' damping isn't calculated, but taken as 0.1 eV. The transitions between bands are smeared by 0.1 eV, and their lifetimes, which would smooth peaks and dips, are left out.", "A reflectance is a flat surface's at normal incidence, and the colour is that of its mirror reflection in daylight. They and ε are means over polarisations. The film is free-standing and has that mean ε, and the sunlight is AM1.5G. The sphere is far smaller than the wavelength, and a value for a range is a mean over photon energy. The dip is the lowest clear local minimum from 390 to 750 nm, and its place is only rough.", "r²SCAN puts the filled d bands of Au too high, so any transitions from them begin too low, in a true metal by some tenths of an eV.", "The lowest plasmon is taken as the first energy at which ε₁ rises through zero with an ε₂ under 2, or under 5 if that zero is sharp. The strongest peak of energy loss can lie far higher. Over 8 eV ε₁ often grazes zero, so the plasmon can be many eV wide, and another zero could have counted. Its energy hasn't been tested against measurement."], "values": {"unscreened_plasma_energy_of_free_electrons_eV": 3.63, "least_unscreened_plasma_energy_over_polarisations_eV": 3.13, "polarisation_of_plasmon_and_onset": "along c", "lowest_plasmon_eV": 12.63, "interband_onset_eV": null, "reflectance_percent": {"450 nm": 55, "550 nm": 49, "633 nm": 43, "650 nm": 43}, "permittivity_at_633_nm": {"ε1": 3.6, "ε2": 15}, "dip_in_reflectance": {"wavelength_nm": 630, "reflectance_percent": 43}, "interband_ε2": {"0.5 eV": 34, "0.75 eV": 38, "1 eV": 42, "1.25 eV": 29, "1.5 eV": 19, "2 eV": 14, "3 eV": 16, "5 eV": 5.5}, "colour_CIELAB": {"L*": 75, "a*": -2, "b*": -6, "C*": 7}, "sunlight_absorbed_by_an_opaque_piece_percent": 45, "daylight_through_a_10_nm_film_percent": 25, "width_of_hyperbolic_range_eV": 0.0, "absorption_of_a_small_sphere_in_water_um2_per_um3": {"400 to 700 nm": 13, "700 to 1350 nm": 6.3}, "mean_interband_ε2_from_800_to_2500_nm": 33}, "structure": {"cell": {"a": 4.301, "b": 10.409, "c": 7.204}, "sites": [["Ca", "4c", 0, 0.0589, 0.25], ["Au", "8f", 0, 0.3647, 0.0524], ["Ge", "4c", 0, 0.7705, 0.25]], "relaxed_in": "r²SCAN", "starting_structure": "a calculated one from the Alexandria database"}, "ground_state": {"method": "r²SCAN", "program": "dft", "energy_above_hull_meV_per_atom": 47, "magnetic_order": "none"}, "notes_on_the_results": {"notes": ["The free electrons' plasma energy is 3.63 eV (3.7 along a, 3.1 along b and 4.0 along c). The plasmon is given for light polarised along c, where the crystal conducts best. That polarisation's ε₁ first rises through zero at 0.59 eV, but with an ε₂ of 48 that is too damped to count as a plasmon. The lowest zero that is sharp, or has little loss, is the plasmon at 12.63 eV.", "Up to 8 eV, the mean ε₂ of the transitions between bands has local peaks of 44 at 0.9 eV and 20 at 2.6 eV. For light polarised along c, the ε₂ of the transitions between bands is already over 1 at 0.3 eV, the lowest energy that is looked at, so no onset is given. A clear window, in which it stays under 1 just above the plasmon, is looked for only where the plasmon lies under 5 eV.", "At 633 nm, by axis, ε is 5.4 + 8.9i along a, −0.30 + 25i along b and 5.7 + 11i along c. Depending on the polarisation, it reflects 34% along a, 57% along b and 38% along c, a contrast of 23 points.", "Between 0.5 and 5 eV, a small sphere of it in water absorbs with its most prominent peak at 1.74 eV, where its cross-section for each volume is 13 μm² per μm³ and ε is 0.04 + 10i for the polarisation that absorbs most. By 5 eV that cross-section has risen further, to 87. The sphere's plasmon needs ε₁ near −3.5 and a small ε₂.", "From 2.18 eV to 3.28 eV, ε₁ is negative for one polarisation and positive for another, and that is the widest of several such stretches. But to count as hyperbolic it has to be larger in size than ε₂ in both, and no such range is 0.05 eV wide. Within that stretch it comes nearest at 2.36 eV, where ε is 9.7 + 13i along a, −4.9 + 19i along b and 7.9 + 22i along c.", "The remaining notes are on the crystal's structure and ground state.", "Another structure of this formula, one from Alexandria in space group Pnma, lies 10 meV per atom below the crystal."]}, "run_times": {"this_property": ["r²SCAN single point with independent-particle optics (8 atoms, 360 k-points, 120 bands, k·p interpolation between the k-points): 1.9 min on 4 vCPUs (AMD EPYC)."]}}